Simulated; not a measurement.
{"material": "amorphous SiO₂/largely crystalline HfO₂ with an oxide layer of 75% Mg and 25% V", "family": "dipole layers between amorphous silica and largely crystalline hafnia", "design": {"dopant": "V", "codopant": "Mg", "share": 75}, "added_cations_1e14_per_cm2": {"Mg": 5.44, "V": 1.81}, "method": "Learned potentials made this structure. NEP89 quenched the two films, and PET-MAD relaxed them, and then, with every mass set to 25 u, melted the middle of the stack at 5000 K, held it at 3200 K for 4.5 ps, cooled it to 1400 K in 9 ps and then to 100 K, and relaxed it. r²SCAN at 500 eV (PAW, Γ point, dipole correction) then relaxed it for up to 12 steps, towards 0.12 eV/Å. Atoms tagged 0 stayed where the potentials put them, and those tagged 2 moved as one body. The undoped stacks' and crystalline oxides' values were calculated beforehand in the DFT code, with the same PAW files. A threshold shift is the vacuum step of a blank, which is the same stack with a layer of HfO₂, less this stack's.", "check_against_measurements": "This method missed its check: for six elements, differences between mean shifts were 0.32 V off, where 0.25 was allowed and predicting no change gives 0.44. That supports a large change's direction, and not its size. The other quantities are unchecked. No measured shift was compared for V.", "limits": "There is no silicon channel, gate metal or fixed charge, and the layer was put at the interface by hand. The potentials have no explicit long-range electrostatics. PET-MAD's energies favour large dipoles more than r²SCAN's do, so it probably exaggerates differences between layers. The slab's free faces can set its gap. The melt's height is fixed by an assumed volume for each oxide, which the added thickness mostly repeats.", "note": "This is one small glass. Its step scatters from glass to glass by 0.6 to 1.2 V, depending on the layer, so only the mean of many is a prediction. A state's shares are as the DFT code divides it among the atoms, and another division would give other shares.", "zero_of_the_shifts": "The blank only adds HfO₂ to HfO₂, which should shift nothing, yet its vacuum step lies 0.26 ± 0.05 V from that of the stack with no layer, for an unknown cause. So the zero of these shifts is unsure by about that much, and those from the blank were mostly more negative than the measured ones.", "threshold_shift_of_all_cells_V": {"mean": -0.298, "standard_error": 0.081, "cells": 127, "mean_from_the_stack_with_no_layer": -0.029}, "r2SCAN": {"vacuum_step_hafnia_less_silica_eV": -1.842, "slab_gap_eV": 2.074, "highest_filled_state_shares": {"Si": 0.03, "O": 0.95, "Hf": 0.0, "Mg": 0.01, "V": 0.0}, "lowest_empty_state_shares": {"Si": 0.01, "O": 0.26, "Hf": 0.03, "Mg": 0.0, "V": 0.7}, "threshold_shift_V": -0.09, "largest_force_left_eV_per_angstrom": 0.078, "dopants": {"Mg": {"effective_coordination_number": 4.03, "oxygen_bond_angstrom": 2.019, "share_of_its_oxygens_on_Si": 0.39, "share_of_its_oxygens_on_Hf": 0.74}, "V": {"effective_coordination_number": 3.81, "oxygen_bond_angstrom": 1.714, "share_of_its_oxygens_on_Si": 0.25, "share_of_its_oxygens_on_Hf": 0.75}}, "Si_O_Si_bridges": 41, "oxygens_on_one_Si": 14, "O_O_bonds": 0}, "structure_from_the_learned_potentials": {"cell_angstrom": [10.5, 10.5, 29.0], "elements": "Si O O O O Si Si O O O Si O Si O O Si Si O Si Si O O O O O O O Si O O Si O O O O O O O Si O Si Si O O Si O Si O O O O Si O O O O Si O O O Si O O Si O O Si O O Si Si Si O Hf Hf O O O O O O O O Hf O Hf O O O O O Hf O Hf O Hf O O O O O Hf Hf O O Hf Hf O O O O O Hf Hf O O O O Hf Hf O O O O Hf Hf O O O O Hf Hf O O Hf Hf O Hf Hf O O O Hf O O Mg Mg O O O Mg V O Mg O O Mg O O Mg O V O", "tags": "0000010110110111001010101011001011000011011001010110110111100001101001002212221211111122212121211221211122121112221111221221121112222221122122111111111111111111111", "positions_angstrom": [[2.89, 8.423, 5.988], [7.888, 6.806, 6.336], [8.286, 2.009, 7.315], [9.665, 8.575, 5.84], [4.387, 8.602, 5.413], [8.07, 3.625, 12.124], [6.776, 9.222, 8.87], [4.096, 3.426, 10.064], [2.042, 8.108, 12.63], [8.072, 8.752, 8.006], [5.457, 1.586, 18.098], [10.33, 4.116, 10.086], [1.938, 3.24, 7.055], [7.288, 0.13, 9.615], [4.366, 6.827, 16.607], [9.232, 5.343, 10.085], [1.843, 8.073, 8.529], [3.144, 2.26, 6.576], [4.136, 10.26, 16.358], [1.388, 6.0, 6.53], [5.788, 1.868, 10.753], [4.971, 0.527, 5.823], [6.388, 2.937, 17.681], [1.742, 9.541, 5.631], [7.959, 4.583, 10.796], [8.966, 5.626, 8.525], [9.749, 6.604, 10.868], [4.882, 7.513, 15.227], [0.643, 9.047, 7.988], [0.4, 2.81, 6.751], [0.596, 0.772, 10.156], [2.182, 4.626, 6.292], [3.534, 6.126, 11.458], [7.001, 4.189, 13.136], [7.006, 9.18, 5.578], [5.868, 2.868, 6.267], [1.496, 6.551, 8.062], [10.315, 5.756, 6.232], [3.176, 7.654, 11.477], [6.405, 8.238, 10.089], [8.16, 8.385, 6.412], [7.029, 0.871, 11.063], [7.997, 1.986, 11.761], [10.125, 0.452, 6.36], [8.85, 5.644, 6.901], [2.206, 1.275, 9.963], [0.329, 9.528, 6.45], [2.284, 8.054, 10.1], [4.987, 1.571, 8.327], [0.117, 1.744, 11.367], [4.512, 8.548, 11.794], [9.874, 1.693, 7.332], [0.308, 9.808, 10.572], [6.663, 10.109, 12.037], [2.157, 7.042, 5.553], [6.49, 7.35, 15.102], [6.15, 8.577, 11.678], [1.908, 3.521, 11.368], [5.123, 8.913, 19.88], [5.635, 9.435, 7.743], [4.702, 1.822, 6.734], [6.578, 3.609, 8.629], [3.113, 8.473, 7.605], [0.218, 3.331, 11.424], [8.518, 9.602, 15.433], [1.97, 3.516, 8.64], [2.557, 2.854, 9.958], [10.328, 1.296, 8.817], [8.047, 4.34, 6.437], [5.445, 2.681, 9.421], [7.188, 3.207, 7.159], [5.518, 9.542, 6.13], [3.506, 2.113, 21.76], [0.005, 0.642, 23.153], [3.145, 10.213, 19.521], [7.001, 2.112, 21.764], [5.25, 4.6, 23.529], [5.256, 7.041, 23.58], [1.463, 0.681, 18.907], [5.257, 9.849, 23.526], [0.172, 3.384, 17.792], [3.647, 9.342, 17.682], [0.542, 1.136, 16.351], [3.315, 4.825, 15.541], [5.44, 5.858, 19.384], [8.359, 7.945, 14.496], [0.002, 4.64, 21.572], [0.0, 7.364, 21.767], [0.011, 9.891, 21.568], [8.807, 0.024, 18.3], [1.758, 9.846, 23.523], [7.222, 9.714, 19.357], [3.503, 4.641, 21.574], [8.798, 7.161, 18.12], [0.003, 2.115, 21.766], [4.823, 7.47, 18.473], [1.843, 8.801, 19.951], [3.504, 7.361, 21.77], [8.751, 4.6, 23.528], [7.382, 5.35, 17.554], [7.008, 7.36, 21.761], [1.87, 2.135, 17.49], [9.933, 10.106, 16.7], [1.772, 3.732, 19.857], [1.758, 1.788, 23.576], [3.506, 0.642, 23.151], [3.568, 4.651, 19.369], [8.75, 7.044, 23.587], [8.802, 8.528, 19.931], [6.245, 0.935, 19.312], [8.691, 3.319, 19.898], [3.51, 9.886, 21.569], [7.004, 5.894, 23.156], [8.752, 3.23, 22.055], [8.644, 5.836, 19.618], [3.098, 0.943, 15.968], [2.995, 6.504, 18.78], [1.451, 0.243, 13.58], [7.003, 0.644, 23.155], [8.753, 8.48, 22.052], [5.222, 3.464, 19.957], [1.751, 4.596, 23.528], [8.758, 9.853, 23.52], [3.856, 1.557, 18.512], [10.306, 4.466, 19.477], [1.753, 8.477, 22.052], [1.105, 8.902, 15.478], [5.744, 4.518, 15.498], [10.447, 8.472, 17.839], [5.251, 1.793, 23.582], [5.253, 3.232, 22.054], [5.257, 8.478, 22.053], [1.747, 7.038, 23.582], [7.004, 9.89, 21.571], [10.499, 5.892, 23.158], [6.978, 4.446, 19.486], [1.519, 3.432, 15.636], [1.754, 3.23, 22.052], [3.501, 5.892, 23.159], [5.518, 0.548, 16.804], [8.752, 1.793, 23.582], [7.005, 4.638, 21.573], [0.04, 4.71, 16.228], [3.337, 3.937, 17.445], [3.362, 3.633, 13.94], [6.15, 5.843, 13.544], [1.558, 7.26, 17.435], [4.28, 6.4, 14.19], [4.434, 9.104, 15.222], [9.158, 6.747, 15.883], [2.178, 1.923, 14.481], [7.05, 4.099, 16.427], [6.906, 8.111, 18.081], [0.039, 9.681, 19.568], [9.706, 3.784, 12.62], [1.665, 5.955, 15.864], [0.141, 8.138, 11.347], [0.056, 5.866, 17.973], [6.963, 7.564, 12.66], [3.48, 4.424, 12.188], [8.599, 3.907, 15.724], [1.115, 9.137, 13.814], [10.002, 8.571, 13.294]]}, "structure_after_r2SCAN": {"cell_angstrom": [10.5, 10.5, 29.0], "elements": "Si O O O O Si Si O O O Si O Si O O Si Si O Si Si O O O O O O O Si O O Si O O O O O O O Si O Si Si O O Si O Si O O O O Si O O O O Si O O O Si O O Si O O Si O O Si Si Si O Hf Hf O O O O O O O O Hf O Hf O O O O O Hf O Hf O Hf O O O O O Hf Hf O O Hf Hf O O O O O Hf Hf O O O O Hf Hf O O O O Hf Hf O O O O Hf Hf O O Hf Hf O Hf Hf O O O Hf O O Mg Mg O O O Mg V O Mg O O Mg O O Mg O V O", "tags": "0000010110110111001010101011001011000011011001010110110111100001101001002212221211111122212121211221211122121112221111221221121112222221122122111111111111111111111", "positions_angstrom": [[2.89, 8.423, 5.988], [7.888, 6.806, 6.336], [8.286, 2.009, 7.315], [9.665, 8.575, 5.84], [4.387, 8.602, 5.413], [8.065, 3.591, 12.117], [6.776, 9.222, 8.87], [4.092, 3.408, 10.071], [1.996, 8.085, 12.61], [8.072, 8.752, 8.006], [5.37, 1.57, 17.992], [10.331, 4.126, 10.068], [1.938, 3.24, 7.055], [7.292, 0.118, 9.629], [4.292, 6.82, 16.523], [9.202, 5.321, 10.079], [1.843, 8.073, 8.529], [3.144, 2.26, 6.576], [4.044, 10.248, 16.259], [1.388, 6.0, 6.53], [5.798, 1.872, 10.751], [4.971, 0.527, 5.823], [6.301, 2.914, 17.561], [1.742, 9.541, 5.631], [7.947, 4.512, 10.768], [8.966, 5.626, 8.525], [9.675, 6.576, 10.897], [4.807, 7.511, 15.148], [0.643, 9.047, 7.988], [0.4, 2.81, 6.751], [0.591, 0.764, 10.148], [2.182, 4.626, 6.292], [3.498, 6.12, 11.418], [7.004, 4.183, 13.122], [7.006, 9.18, 5.578], [5.868, 2.868, 6.267], [1.496, 6.551, 8.062], [10.315, 5.756, 6.232], [3.138, 7.648, 11.466], [6.379, 8.233, 10.073], [8.16, 8.385, 6.412], [7.019, 0.855, 11.072], [7.991, 1.946, 11.797], [10.125, 0.452, 6.36], [8.85, 5.644, 6.901], [2.204, 1.262, 9.966], [0.329, 9.528, 6.45], [2.26, 8.057, 10.096], [4.987, 1.571, 8.327], [0.095, 1.746, 11.344], [4.473, 8.543, 11.784], [9.874, 1.693, 7.332], [0.311, 9.804, 10.575], [6.612, 10.094, 12.028], [2.157, 7.042, 5.553], [6.416, 7.359, 15.041], [6.104, 8.565, 11.654], [1.892, 3.509, 11.348], [5.025, 8.899, 19.789], [5.635, 9.435, 7.743], [4.702, 1.822, 6.734], [6.578, 3.609, 8.629], [3.113, 8.473, 7.605], [0.207, 3.329, 11.396], [8.425, 9.568, 15.353], [1.97, 3.516, 8.64], [2.553, 2.838, 9.948], [10.328, 1.296, 8.817], [8.047, 4.34, 6.437], [5.451, 2.68, 9.417], [7.188, 3.207, 7.159], [5.518, 9.542, 6.13], [3.424, 2.115, 21.661], [-0.077, 0.644, 23.054], [3.069, 10.21, 19.421], [6.919, 2.114, 21.666], [5.168, 4.602, 23.431], [5.174, 7.043, 23.482], [1.378, 0.671, 18.798], [5.175, 9.851, 23.427], [0.114, 3.396, 17.688], [3.569, 9.338, 17.587], [0.426, 1.145, 16.258], [3.248, 4.826, 15.462], [5.361, 5.843, 19.296], [8.287, 7.928, 14.402], [-0.08, 4.642, 21.474], [-0.082, 7.366, 21.669], [-0.071, 9.893, 21.47], [8.713, 0.014, 18.206], [1.676, 9.848, 23.425], [7.138, 9.699, 19.252], [3.421, 4.643, 21.476], [8.711, 7.144, 18.031], [-0.079, 2.117, 21.668], [4.742, 7.453, 18.389], [1.76, 8.805, 19.845], [3.422, 7.363, 21.672], [8.669, 4.602, 23.43], [7.306, 5.332, 17.464], [6.926, 7.362, 21.663], [1.776, 2.114, 17.374], [9.837, 10.101, 16.604], [1.694, 3.727, 19.773], [1.676, 1.79, 23.478], [3.424, 0.644, 23.052], [3.491, 4.637, 19.277], [8.668, 7.046, 23.489], [8.719, 8.523, 19.832], [6.154, 0.914, 19.205], [8.61, 3.315, 19.798], [3.428, 9.888, 21.471], [6.922, 5.896, 23.058], [8.67, 3.232, 21.956], [8.563, 5.831, 19.531], [3.005, 0.931, 15.872], [2.92, 6.492, 18.708], [1.388, 0.25, 13.486], [6.92, 0.646, 23.057], [8.671, 8.482, 21.954], [5.148, 3.445, 19.856], [1.669, 4.598, 23.43], [8.676, 9.855, 23.422], [3.772, 1.55, 18.411], [10.227, 4.454, 19.375], [1.671, 8.479, 21.954], [1.016, 8.93, 15.395], [5.673, 4.536, 15.414], [10.352, 8.466, 17.741], [5.169, 1.795, 23.484], [5.171, 3.234, 21.956], [5.174, 8.48, 21.955], [1.665, 7.04, 23.484], [6.922, 9.892, 21.473], [10.417, 5.894, 23.06], [6.896, 4.438, 19.388], [1.448, 3.436, 15.521], [1.672, 3.232, 21.954], [3.419, 5.894, 23.061], [5.425, 0.532, 16.7], [8.67, 1.795, 23.483], [6.923, 4.64, 21.475], [-0.024, 4.722, 16.124], [3.264, 3.935, 17.351], [3.344, 3.623, 13.872], [6.112, 5.818, 13.526], [1.466, 7.24, 17.403], [4.216, 6.394, 14.11], [4.34, 9.093, 15.124], [9.085, 6.712, 15.771], [2.134, 1.931, 14.363], [6.98, 4.081, 16.331], [6.817, 8.094, 17.992], [-0.042, 9.691, 19.462], [9.699, 3.782, 12.597], [1.599, 5.96, 15.807], [0.088, 8.121, 11.305], [-0.032, 5.866, 17.891], [6.924, 7.54, 12.611], [3.485, 4.407, 12.119], [8.524, 3.882, 15.644], [1.043, 9.151, 13.737], [9.935, 8.584, 13.212]]}, "run_times": ["melt and quench of 2 cells with the learned potential PET-MAD, 64 runs (163 atoms): 3,228 to 6,364 s each on 4 vCPUs (AMD EPYC, Intel Xeon).", "r²SCAN relaxation, 128 runs (163 atoms): 107 to 753 s each on 16 vCPUs (AMD EPYC, Intel Xeon).", "HSE06 single point, 4 runs (163 atoms): 547 to 902 s each on 16 vCPUs (AMD EPYC, Intel Xeon)."]}